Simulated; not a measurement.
{"formula": "Cu2GeS3", "space_group": "Imm2", "property": "barrier to an atom's migration", "of": {"atom": "Cu", "mechanism": "vacancy", "path": "the easiest that leads in all three directions"}, "method": {"name": "r²SCAN in a supercell, on paths from nudged elastic bands in the learned potential PET-MAD", "program": "The DFT code, with UPET 0.3.1 and ASE 3.30 for the paths", "known_error": "For vacancies in eight pure metals in our tests, plain r²SCAN missed measured barriers by 0.12 eV on average."}, "notes": ["The barrier is the least energy, above the lowest form of one isolated vacancy, at which the hops that were found join into one network in three directions. The energy to make the vacancy, its binding to other defects, and zero-point motion are left out.", "The supercell has 48 atoms and repeats every 9.2 Å, with the crystal's lattice held. The vacancy is neutral, since the crystal comes out as a metal. If the real one has a gap, its vacancy may be charged, and have another barrier.", "The potential's own figures, the neighbours at the saddle and the size corrections come from structures that the learned potential PET-MAD relaxed and DFT didn't. The potential was trained on r²SCAN.", "Each energy has its own size correction, for the strain between the defect and its periodic copies, which the potential finds in a cell of 288 atoms.", "The search follows a limited number of forms and hops, and can miss a lower path.", "Fixed settings of the search for hops, unless a run says otherwise: BFGS relaxes the defect's forms to 0.015 eV/Å or for 150 steps, whichever comes first. Each hop is first relaxed halfway along, in up to 5 of the roomiest ways past the atoms in between. Only hops that may bear on a barrier, and a few more, get a band, by one of those ways. Another way gets one only if its middle lies below that band's top, so a lower way can be missed. A band starts with 5 to 9 images between its ends, and has springs of 1 eV/Å² and the improved tangent. FIRE moves it to 0.3 eV/Å or for 25 steps, and then, with its top image climbing and looser limits for the others, to 0.04 eV/Å or for 80 steps. A band that passes a resting place is split there. A top image that hasn't settled is then moved on its own, by BFGS. A hop is given up if its ends relax to other places, if over 0.12 eV/Å is left on its top image, or if an atom jumps over 2.2 Å between images. In a larger cell BFGS relaxes each form and saddle to 0.01 eV/Å or for 110 steps, with a saddle kept from moving along its band. Any band still running 120 minutes into the search is stopped, and so is any relaxation at 180 minutes.", "Fixed settings of DFT's correction of a hop: it takes up to 10 quasi-Newton steps, which start from the potential's force constants and move no atom over 0.2 Å. They end once the next is predicted to change the energy by under 0.02 eV, or 0.06 after the last that is allowed, and that change is added. A saddle whose first forces reach 0.15 eV/Å (rms) is also tested by a step off it, if any step is left.", "The remaining notes are on the crystal's structure and ground state.", "r²SCAN puts Cu's and Ag's filled d levels too high, so such a compound's gap is typically 0.6 to 1.1 eV too narrow, and can close."], "caution": "Some of these results are doubtful; see the notes after them.", "structure": {"cell": {"a": 3.748, "b": 11.105, "c": 5.277}, "sites": [["Cu", "4d", 0, 0.3334, 0], ["Ge", "2a", 0, 0, 0.0304], ["S", "2b", 0, 0.5, 0.2591], ["S", "4d", 0, 0.1678, 0.2562]], "relaxed_in": "r²SCAN", "starting_structure": "a calculated one from the Materials Project"}, "values": {"barrier_in_all_three_directions_eV": 1.07, "hops_calculated_in_DFT": [{"between": "two Cu sites", "length_Å": 3.73, "saddle_above_the_lowest_form_eV": 0.82}, {"between": "two Cu sites", "length_Å": 3.7, "direction": "along b", "saddle_above_the_lowest_form_eV": 1.07}], "neighbours_of_the_moving_atom": {"at_the_limiting_saddle": "4 S at 2.21 to 2.59 Å, 1 more S at 2.61 Å and 2 Ge at 2.75 to 2.78 Å", "nearest_other_atom_there": "S at 3.42 Å", "nearest_S_there_had_they_not_moved": "1.98 to 2.73 Å", "nearest_S_when_it_is_on_its_lattice_site": "4 at 2.28 Å"}, "size_correction_in_the_barrier_eV": -0.01, "by_the_learned_potential_alone": {"barrier_in_all_three_directions_eV": 1.04, "energies_along_the_limiting_hop_without_size_correction_eV": [0.01, 0.21, 0.57, 0.91, 1.05, 0.88, 0.53, 0.19, 0.0], "limiting_hop_bows_by_Å": 0.6}}, "ground_state": {"method": "r²SCAN", "program": "dft", "energy_above_hull_meV_per_atom": 11, "magnetic_order": "none"}, "notes_on_the_results": {"notes": ["For the vacancy and the saddle, DFT's energy is that of a structure which the potential relaxed and DFT didn't, since DFT's forces on it were already small.", "On the potential's vacancy and saddle, r²SCAN found forces of 0.07 eV/Å (rms), for which the change from relaxing, under 0.02 eV, was only estimated.", "Of 5 candidate hops, the potential has a finished band for each. With no correction for the cell's size, it has the limiting hop's top at 1.05 eV. The lowest hops that this calculation left to the potential are one of 3.75 Å along a, with its top at 0.94 eV; one of 5.27 Å in the ab plane, at 1.46 eV; one of 5.28 Å along c, at 1.47 eV.", "The easiest path, which crosses the crystal in the ac plane, takes 0.82 eV, by a calculation that rests partly on structures which only the potential relaxed.", "In the supercell the potential has 0.83 eV for the saddle that limits its own easiest path, and on the same structures, with no atom moved, a second potential, PET-OMat, has 0.82 eV."]}, "run_times": {"this_property": ["The learned potential PET-MAD, relaxations and nudged elastic bands for a vacancy's hops, then single points of the smaller cell in PET-OMat (47 atoms, at least 5 paths, minima and saddles relaxed again with 287 atoms): 2.7 min on 16 vCPUs (AMD EPYC).", "The learned potential PET-MAD, finite-difference Hessian to precondition DFT's steps, 3 runs (47 atoms): 27 to 41 s each on 4 vCPUs (AMD EPYC), summing to 96 s.", "r²SCAN single point, 4 runs (47 atoms, 60 k-points): 57 to 88 s each on 16 vCPUs (AMD EPYC), summing to 5.2 min.", "Together these used 2.2 vCPU-hours."]}}